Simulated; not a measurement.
{"formula": "PrOI", "space_group": "P4/nmm", "property": "Bader charges", "method": {"name": "r²SCAN+rVV10, with Bader's analysis of the density", "program": "our DFT code", "known_error": "In our tests on ten compounds of lanthanides with 4f in the core, our DFT code's charge on the lanthanide was 0.03 to 0.08 e higher than VASP's, and no other element's differed by more."}, "notes": ["A Bader charge is not an oxidation state: in a salt it's usually smaller, and in an alloy it also counts how the atoms share the space.", "Our own script averages the atoms' charges, and gives any maximum of the density on a bond between two like atoms of a non-metal or metalloid to those atoms.", "The values leave out spin–orbit coupling.", "The remaining notes are on the crystal's structure and ground state.", "Pr is calculated as trivalent, with its 4f electrons held in the core, so their moment and levels are left out. Its PAW file is pslibrary's, regenerated with an added f projector that was set by agreement with VASP.", "Pr's filled 4f level can really lie above the anions' bands, and narrow the gap greatly.", "The gap in r²SCAN+rVV10 is usually too narrow, unless a real 4f level lies inside it.", "With spin–orbit coupling a gap in r²SCAN+rVV10 is usually too narrow, so it needn't be nearer the real one than the gap without.", "The ground state's values with spin–orbit coupling are our DFT code's without it, plus the changes that VASP finds in r²SCAN, since our DFT code can't add it with our PAW files that hold 4f electrons in the core."], "caution": "The crystal's structure or ground state is in some doubt; see the notes after the results.", "structure": {"origin_choice": 2, "cell": {"a": 4.107, "c": 9.202}, "sites": [["Pr", "2c", 0.25, 0.25, 0.1282], ["O", "2a", 0.75, 0.25, 0], ["I", "2c", 0.25, 0.25, 0.668]], "relaxed_in": "r²SCAN+rVV10", "starting_structure": "a measured one from the Crystallography Open Database"}, "values": {"mean_charges_e": {"Pr": 2.12, "O": -1.4, "I": -0.72}, "mean_basin_volumes_Å3": {"Pr": 18.8, "O": 13.5, "I": 45.3}}, "ground_state": {"method": "r²SCAN+rVV10", "program": "our DFT code", "energy_above_hull_meV_per_atom": 0, "magnetic_order_without_4f_moments": "none"}, "notes_on_the_results": {"notes": ["The remaining notes are on the crystal's structure and ground state.", "The ground state's band edges weren't searched for again with spin–orbit coupling, so its gap with that may be too wide."]}, "run_times": {"this_property": ["Our DFT code, r²SCAN+rVV10 single point with Bader charges (6 atoms, 256 k-points): 15 s on 4 vCPUs (AMD EPYC)."]}}